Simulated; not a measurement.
{"formula": "BaZn2Sn2", "space_group": "P4/nmm", "property": "surface energy and work function", "of": {"face": "(0 0 1)", "terminations": ["half a plane of Ba, with Sn at 1.29 Å beneath it as cut", "half a plane of Ba, with Zn at 1.39 Å beneath it as cut"]}, "method": {"name": "r²SCAN on a slab", "program": "dft", "known_error": "In our r²SCAN tests, work functions were 0.2 eV too low on average and up to 0.7 (37 faces of 16 crystals), and five elements' mean surface energies within 21% of measurement; compounds' are untested."}, "notes": ["The surface stress is rough: in our test on one face of a metal, it went from 0.8 to 1.9 N/m with the mesh and the thickness.", "The cut leaves half of one plane on each side, and a face that ends in a whole plane can have very different values.", "The cut breaks 17.6 Ba–Sn (3.61 to 3.76 Å), 17.6 Ba–Zn (3.62 to 3.65 Å) and 4.4 Zn–Sn (2.68 Å) bonds per nm², for the two new faces together.", "The slab's two sides differ, so its energy and stress are their means, and any pair of numbers is in the order of the terminations.", "The slab is bare and stoichiometric. A learned potential (PET-OMat) chose its cut and starting positions, from which r²SCAN relaxed it, with its middle held. A reconstruction may have been missed, and no other thickness was tried.", "The values leave out spin–orbit coupling."], "values": {"mean_surface_energy_J_per_m2": 0.94, "work_function_eV": [2.85, 2.23], "mean_tensile_surface_stress_averaged_over_directions_N_per_m": 0.4, "outer_atoms_move_out_from_slab_middle_A": [{"Ba": -0.29}, {"Ba": -0.34}]}, "structure": {"origin_choice": 2, "cell": {"a": 4.765, "c": 11.27}, "sites": [["Ba", "2c", 0.25, 0.25, 0.2421], ["Zn", "2a", 0.75, 0.25, 0], ["Zn", "2c", 0.25, 0.25, 0.6346], ["Sn", "2b", 0.75, 0.25, 0.5], ["Sn", "2c", 0.25, 0.25, 0.8723]], "relaxed_in": "r²SCAN", "starting_structure": "a measured one from the Crystallography Open Database", "slab": {"atoms": 20, "thickness_A": 11.3, "surface_cell": {"a": 4.77, "b": 9.53, "gamma": 90.0}}}, "ground_state": {"method": "r²SCAN", "program": "dft", "energy_above_hull_meV_per_atom": 0, "magnetic_order": "none"}, "notes_on_the_results": {"notes": ["Another cut of this face gives 0.77 J/m², as the mean of its two sides."]}, "run_times": {"this_property": ["The learned potential PET-OMat, first guess at the structure, which DFT may not use (10 atoms): 12 s on 4 vCPUs (Intel Xeon).", "The learned potential PET-OMat, screening and relaxations of candidate slabs, 3 runs (at most 112 atoms): from 28 s (1 face) to 6.2 min (13 faces) on 16 vCPUs, summing to 7.2 min.", "r²SCAN relaxation in a fixed cell, 4 runs (cell with vacuum): from 15 s (10 atoms, 64 k-points, 4 steps) to 77 s (40 atoms, 18 k-points, 6 steps) on 16 vCPUs (AMD EPYC), summing to 2.9 min.", "r²SCAN single point, 7 runs: from 14 s (10 atoms, 864 k-points) to 64 s (40 atoms, 45 k-points, cell with vacuum) on 16 vCPUs (AMD EPYC), summing to 4.5 min.", "r²SCAN single point (10 atoms, 144 k-points, cell with vacuum): 34 s on 4 vCPUs (AMD EPYC).", "Together these used 3.9 vCPU-hours.", "These runs were for 4 cuts of its faces together."]}}